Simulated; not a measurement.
{"formula": "Ag2CdGeTe4", "space_group": "I-4", "property": "dielectric response", "method": {"name": "r²SCAN perturbation theory for the field, and r²SCAN+rVV10 finite displacements for the vibrations, at 0 K", "program": "dft"}, "notes": ["In our tests on crystals that have gaps under 1.5 eV and no Pb or Bi, the electronic permittivity was up to 40% off.", "The indices and the reflectance, at normal incidence, hold well below the gap and above the vibrations, and the polarisability is by Clausius and Mossotti's relation. A single permittivity is a mean over directions, and the single index and the reflectance follow from the mean electronic permittivity. The principal indices are listed lowest first, and the birefringence is their spread.", "Tensors have x along a and y in the plane of a and b, and a Born tensor is that of the atom at its site's listed position, with a row for each direction of the field. An element's sites are numbered in the structure's order.", "The listed frequencies are harmonic, at Γ and transverse, with each degenerate set given once. Stability away from Γ wasn't calculated.", "The static permittivity is for a cell that keeps its shape, so it leaves out any part from a piezoelectric strain.", "The remaining notes are on the crystal's structure and ground state.", "The ground state's two gaps alone don't show whether spin–orbit coupling has inverted the bands.", "r²SCAN+rVV10 puts Cu's and Ag's filled d levels too high, so such a compound's gap is typically 0.6 to 1.1 eV too narrow, and can close.", "With spin–orbit coupling a gap in r²SCAN+rVV10 is usually too narrow, unless the bands are inverted, so it needn't be nearer the real one than the gap without."], "caution": "Some of these results are doubtful; see the notes after them.", "values": {"static_permittivity": 13.9, "electronic_permittivity": 11.7, "ionic_permittivity": 2.22, "refractive_index": 3.42, "principal_refractive_indices": [3.393, 3.393, 3.478], "birefringence": 0.085, "reflectance_below_the_gap": 0.3, "electronic_polarisability_Å3_per_formula_unit": 47.2, "static_permittivity_tensor": [[13.8, 0, 0], [0, 13.8, 0], [0, 0, 14.2]], "electronic_permittivity_tensor": [[11.5, 0, 0], [0, 11.5, 0], [0, 0, 12.1]], "born_charges_e": [{"site": "Ag1", "mean": 1.11, "tensor": [[1.13, 0.33, 0], [-0.33, 1.13, 0], [0, 0, 1.07]]}, {"site": "Ag2", "mean": 1.18, "tensor": [[1.28, -0.02, 0], [0.02, 1.28, 0], [0, 0, 0.98]]}, {"site": "Cd", "mean": 2.29, "tensor": [[2.22, 0.33, 0], [-0.33, 2.22, 0], [0, 0, 2.42]]}, {"site": "Ge", "mean": 2.46, "tensor": [[2.44, -0.1, 0], [0.1, 2.44, 0], [0, 0, 2.5]]}, {"site": "Te", "mean": -1.76, "tensor": [[-1.99, 0.14, -0.59], [0.41, -1.55, 0.07], [-0.57, -0.04, -1.74]]}], "infrared_active_frequencies_cm-1": [20, 41, 55, 55, 106, 119, 128, 137, 150, 162, 213, 215], "permittivity_that_each_adds": [0.09, 0.03, 0.18, 0.0, 0.32, 0.05, 0.35, 0.13, 0.41, 0.06, 0.4, 0.19], "other_optical_frequencies_cm-1": [121, 123, 139], "highest_polar_longitudinal_frequency_cm-1": 221}, "structure": {"cell": {"a": 6.387, "c": 12.422}, "sites": [["Ag", "2a", 0, 0, 0], ["Ag", "2c", 0, 0.5, 0.25], ["Cd", "2b", 0, 0, 0.5], ["Ge", "2d", 0, 0.5, 0.75], ["Te", "8g", 0.2334, 0.2579, 0.8699]], "relaxed_in": "r²SCAN+rVV10", "starting_structure": "a calculated one, made by putting other elements into a structure from the Materials Project or the Crystallography Open Database and relaxing it with the learned potential PET-OMat"}, "ground_state": {"method": "r²SCAN+rVV10", "program": "dft", "energy_above_hull_meV_per_atom": 6, "magnetic_order": "none"}, "notes_on_the_results": {"notes": ["The least direct gap is only 0.36 eV in r²SCAN+rVV10, whose gaps are usually too narrow, so the electronic permittivity and the figures that grow with it may be too large. In our tests r²SCAN's ε∞ was 7% above measurement in GaAs, but 29% in Cu₂O, whose band edge has d states.", "Of the 2.22 that the ions add to the mean permittivity, 0.41 comes from the vibration at 150 cm⁻¹ (kinetic energy 55% Te and 41% Cd), 0.40 from that at 213 cm⁻¹ (72% Ge and 27% Te) and 0.35 from that at 128 cm⁻¹ (55% Te, 32% Ag and 13% Cd). The lowest vibration that adds 0.1 or more is at 55 cm⁻¹ (43% Te, 24% Cd, 20% Ag and 13% Ge), and adds 0.18. The polar vibrations' mean frequency, weighted by what each adds and taken over inverse squares, is 110 cm⁻¹. That leaves out those under 41 cm⁻¹, which together add only 0.09.", "The lowest optical vibration's kinetic energy is 48% Ag, 41% Te and 10% Cd, and the highest one's 73% Ge and 26% Te.", "Spin–orbit coupling more than halves the gap in r²SCAN+rVV10, so these values, which leave it out, may be far off."], "on_the_method": {"known_error": "In our tests against measurements, in r²SCAN, electronic permittivities over 5, in transition metals' compounds, were typically 16% too high (12 crystals), and static ones under 20 in those compounds were 13% off (10, mostly measured at room temperature)."}}, "run_times": {"this_property": ["r²SCAN+rVV10 finite-difference Γ-point phonons with their ground state (8 atoms, 144 k-points): 2.2 min on 16 vCPUs (AMD EPYC).", "r²SCAN DFPT permittivity and Born charges with their ground state (8 atoms, 144 k-points, further k-points of its own for the field's response): 75 s on 16 vCPUs (AMD EPYC).", "Together these used 56 vCPU-minutes."]}}